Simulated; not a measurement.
{"formula": "SrCuP", "space_group": "P6_3/mmc", "property": "Raman spectrum", "method": {"name": "harmonic modes at Γ, from force constants by perturbation theory in r²SCAN", "program": "The DFT code, with our own scripts for the modes and their symmetries", "known_error": "In our tests on 8 metals, half of 23 measured Raman lines were met within 2.1%, but three were 13 to 15% off."}, "notes": ["Only a few kinds of bond are examined in naming a mode's motion, so it may also stretch others.", "The lines' areas aren't calculated.", "The k-points can move a metal's low modes far: in our tests a denser mesh raised one by half in one metal, and made a large imaginary one real in another."], "caution": "Some of these results are doubtful; see the notes after them.", "structure": {"cell": {"a": 4.103, "c": 8.514}, "sites": [["Sr", "2a", 0, 0, 0], ["Cu", "2c", "1/3", "2/3", 0.25], ["P", "2d", "1/3", "2/3", 0.75]], "relaxed_in": "r²SCAN", "starting_structure": "a calculated one from the Materials Project"}, "values": {"lines_allowed_by_symmetry": 2, "strongest_line_cm-1": null, "strongest_line_percent_of_area": null, "strongest_line_efficiency_1e-9_per_cm_per_sr": null, "total_efficiency_1e-9_per_cm_per_sr": null, "lines": [{"frequency_cm-1": 97, "symmetry": "E2g", "kinetic_energy_and_motion": "Cu 79%, P 21%"}, {"frequency_cm-1": 263, "symmetry": "E2g", "kinetic_energy_and_motion": "P 79%, Cu 21%; stretches Cu–P"}], "optical_modes_by_where_symmetry_allows_them": {"Raman": "2E2g", "infrared": "2A2u + 2E1u", "neither Raman nor infrared": "2B1g + B2u + E2u"}}, "ground_state": {"method": "r²SCAN", "program": "dft", "energy_above_hull_meV_per_atom": 0, "magnetic_order": "none"}, "notes_on_the_results": {"notes": ["In r²SCAN the crystal has no gap, so any laser would be in resonance.", "A separate calculation of its harmonic spectrum, by frozen waves, found no imaginary mode at its own wavevectors.", "The remaining notes are on the crystal's structure and ground state.", "The ground state's bands, in r²SCAN, touch or overlap only slightly, and that functional can close a real gap."]}, "run_times": {"this_property": ["r²SCAN DFPT Γ-point phonons with their ground state (6 atoms, 864 k-points): 1.9 min on 16 vCPUs (AMD EPYC)."]}}